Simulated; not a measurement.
{"formula": "La2Zn2In", "space_group": "P4/mbm", "property": "magnetic ground state among collinear orders", "method": {"name": "r²SCAN", "program": "dft", "known_error": "On metals with no moment on V to Ni or in an f shell in our tests, it told rightly whether a magnet has a net moment or is an antiferromagnet in 4 of 7, gave moments to 7 of 18 that have no magnetic order, and made weak magnets' moments several times too large. Its competing phases and elements may have used any of our builds. Put on one zero, their energies agreed within 0.13 meV per atom in nine of ten, but about one magnetic run in fifty ended in another state."}, "notes": ["The moments are spins alone, and a site's is that within a sphere whose radius is about 0.4 of its atom's shortest bond."], "caution": "Some of these results are doubtful; see the notes after them.", "structure": {"cell": {"a": 7.32, "c": 4.785}, "sites": [["La", "4g", 0.1754, 0.6754, 0], ["Zn", "4h", 0.3766, 0.8766, 0.5], ["In", "2b", 0, 0, 0.5]], "relaxed_in": "r²SCAN", "starting_structure": "a calculated one from the Alexandria database"}, "values": {"magnetic_order": "ferromagnetic", "kind_of_order_is_decided_in_this_method": false, "net_moment_μB_per_formula_unit": 0.36, "magnetisation_T": 0.033, "site_moments_μB": {"La": 0.06}, "spin_polarisation_at_fermi_level_percent": -12, "list_of_orders": [{"order": "parallel spins", "energy_meV_per_magnetic_atom": 0}, {"order": "no moments", "energy_meV_per_magnetic_atom": 2.6}]}, "ground_state": {"method": "r²SCAN", "program": "dft", "energy_above_hull_meV_per_atom": 28}, "notes_on_the_results": {"notes": ["By their coarse meshes of k-points, the list's energies can be several meV off.", "The polarisation is averaged over about 0.1 eV, and is negative since it favours the minority spin.", "Another structure of this formula, one from Alexandria in space group Cmmm, lies 6 meV per atom below the crystal.", "The magnetic order is undecided, since the lowest states are too close to rank with confidence. One of them has no moments, and the values are for another. DFT often gives a metal weak moments that the real one lacks, so this one's may not be real.", "No state is clearly lower than this one, of those found from seven collinear starts. The list's distances and energies, per La, are from rougher runs with fewer k-points, on the structure relaxed from parallel spins. With the full k-points, and relaxed only where that promised a gain, the best other state lies 1.2 meV per La higher. One rougher run, whose opposed spins are slight within the atomic spheres, ended 1.5 meV per La below parallel spins, and isn't counted among the other states."]}}